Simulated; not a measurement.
{"formula": "RhCu6Au2", "space_group": "P6/mmm", "property": "Mössbauer parameters", "of": {"nucleus": "197Au"}, "method": {"name": "r²SCAN", "program": "dft", "known_error": "Those of linear gold(I) were 11 to 38% too small, and those of square-planar gold(III) up to 1.9 mm/s off, most of all where the measured one is near zero. These runs use the DFT code's usual PAW data, as the ground state did."}, "notes": ["The hyperfine field rests on the calculated magnetic order, leaves out its orbital and dipolar parts, which can be as large, and isn't given as a value. It has hardly been tested at this nucleus, and may be several times off.", "Spin–orbit coupling is left out, which can move the gradients at and beside Au. In our tests it moved some heavy elements' by next to nothing, and Bi's in Bi₂Se₃ by over half.", "The gradients are those of the magnetic state, whose order, uneven filling of the orbitals or slight distortion can give a site a gradient or an asymmetry that the structure's symmetry forbids.", "The remaining notes are on the crystal's structure and ground state.", "The magnetic orders were compared without spin–orbit coupling, which is strong on Rh, and can change which is lowest."], "caution": "The crystal's structure or ground state is in some doubt; see the notes after the results.", "structure": {"cell": {"a": 7.219, "c": 2.642}, "sites": [["Rh", "1a", 0, 0, 0], ["Cu", "6k", 0.3287, 0, 0.5], ["Au", "2c", "1/3", "2/3", 0]], "relaxed_in": "r²SCAN", "starting_structure": "a calculated one from the Alexandria database"}, "values": {"sites": {"Au": {"isomer_shift_mm_per_s": null, "quadrupole_splitting_mm_per_s": -2.22, "Vzz_1e21_V_per_m2": -21.0, "asymmetry": 0.0, "Vzz_axis": "along c (towards a neighbouring Au)", "contact_hyperfine_field_T": null}}}, "ground_state": {"method": "r²SCAN", "program": "dft", "energy_above_hull_meV_per_atom": 84, "magnetic_order": "antiferromagnetic", "kind_of_order_is_decided_in_this_method": false}, "notes_on_the_results": {"notes": ["The parameters are for atoms at rest. Velocities are for the γ ray of 77.3 keV. The splitting has the sign of eQVzz, for the ground level's tabulated quadrupole moment Q of +547 mb (Stone, IAEA, INDC(NDS)-0833, 2021).", "At Au the isomer shift comes out as +1.71 mm/s.", "At Au the calculation gives a contact hyperfine field of size 1.4 T.", "By Löwdin's projections in the DFT code, Au's d orbitals hold 9.74 electrons, and dxy + dx²−y² − (dxz + dyz)/2 − dz² is +0.04, with z along the axis of Vzz. These counts move charge from anions to cations, so they compare only between sites with like neighbours, and to about 0.03 electron. A positive imbalance makes Vzz more positive, but uneven p orbitals, which aren't counted, often outweigh it.", "The isomer shift is against a source in Pt, from the density at the nucleus by a straight line that is fitted to the measured shifts of 12 sites. It misses those by nearly a fifth of their range, so the shift isn't given as a value.", "The remaining notes are on the crystal's structure and ground state.", "The magnetic order is undecided, since the lowest states are too close to rank with confidence. DFT often gives a metal weak moments that the real one lacks, so this one's may not be real."]}, "run_times": {"this_property": ["r²SCAN single point with electric field gradients (18 atoms, 784 k-points, spin-polarised): 2.0 min on 16 vCPUs (Intel Xeon).", "r²SCAN single point with electric field gradients on a coarser k-mesh as a check (18 atoms, 360 k-points, spin-polarised): 56 s on 16 vCPUs (Intel Xeon).", "r²SCAN single point (18 atoms, 456 k-points, spin-polarised): 1.7 min on 16 vCPUs (AMD EPYC).", "Together these used 74 vCPU-minutes."]}}